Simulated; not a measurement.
{"material": "amorphous SiO₂/largely crystalline HfO₂ with an oxide layer of 50% Ba and 50% W", "family": "dipole layers between amorphous silica and largely crystalline hafnia", "design": {"dopant": "Ba", "codopant": "W", "share": 50}, "added_cations_1e14_per_cm2": {"Ba": 3.63, "W": 3.63}, "method": "Learned potentials made this structure. NEP89 quenched the two films, and PET-MAD relaxed them, and then, with every mass set to 25 u, melted the middle of the stack at 5000 K, held it at 3200 K for 4.5 ps, cooled it to 1400 K in 9 ps and then to 100 K, and relaxed it. r²SCAN at 500 eV (PAW, Γ point, dipole correction) then relaxed it for up to 12 steps, towards 0.12 eV/Å. Atoms tagged 0 stayed where the potentials put them, and those tagged 2 moved as one body. The undoped stacks' and crystalline oxides' values were calculated beforehand in the DFT code, with the same PAW files. A threshold shift is the vacuum step of a blank, which is the same stack with a layer of HfO₂, less this stack's.", "check_against_measurements": "This method missed its check: for six elements, differences between mean shifts were 0.32 V off, where 0.25 was allowed and predicting no change gives 0.44. That supports a large change's direction, and not its size. The other quantities are unchecked. No measured shift was compared for Ba. No measured shift was compared for W.", "limits": "There is no silicon channel, gate metal or fixed charge, and the layer was put at the interface by hand. The potentials have no explicit long-range electrostatics. PET-MAD's energies favour large dipoles more than r²SCAN's do, so it probably exaggerates differences between layers. The slab's free faces can set its gap. The melt's height is fixed by an assumed volume for each oxide, which the added thickness mostly repeats.", "note": "This is one small glass. Its step scatters from glass to glass by 0.6 to 1.2 V, depending on the layer, so only the mean of many is a prediction. A state's shares are as the DFT code divides it among the atoms, and another division would give other shares.", "zero_of_the_shifts": "The blank only adds HfO₂ to HfO₂, which should shift nothing, yet its vacuum step lies 0.26 ± 0.05 V from that of the stack with no layer, for an unknown cause. So the zero of these shifts is unsure by about that much, and those from the blank were mostly more negative than the measured ones.", "threshold_shift_of_all_cells_V": {"mean": -0.804, "standard_error": 0.086, "cells": 128, "mean_from_the_stack_with_no_layer": -0.54}, "r2SCAN": {"vacuum_step_hafnia_less_silica_eV": -0.07, "slab_gap_eV": 3.123, "highest_filled_state_shares": {"O": 0.95, "Si": 0.0, "Hf": 0.05, "Ba": 0.0, "W": 0.0}, "lowest_empty_state_shares": {"O": 0.39, "Si": 0.01, "Hf": 0.04, "Ba": 0.0, "W": 0.56}, "threshold_shift_V": -1.196, "largest_force_left_eV_per_angstrom": 0.722, "dopants": {"Ba": {"effective_coordination_number": 6.59, "oxygen_bond_angstrom": 2.734, "share_of_its_oxygens_on_Si": 0.58, "share_of_its_oxygens_on_Hf": 0.19}, "W": {"effective_coordination_number": 4.57, "oxygen_bond_angstrom": 1.842, "share_of_its_oxygens_on_Si": 0.25, "share_of_its_oxygens_on_Hf": 0.45}}, "Si_O_Si_bridges": 44, "oxygens_on_one_Si": 8, "O_O_bonds": 0}, "structure_from_the_learned_potentials": {"cell_angstrom": [10.5, 10.5, 30.0], "elements": "O O Si O O O O O O Si Si O Si Si Si O O O Si O O O Si O O O Si Si O O Si O O O Si O Si O O Si O O O O O Si O Si O Si Si O O Si Si Si O O O O O Si O O O O Si Si O O O O Hf O O Hf Hf O O Hf O O O Hf O O O O O O O O O Hf O O O Hf Hf O O Hf O Hf O O Hf O Hf O Hf O O O Hf O Hf Hf O O O O O Hf Hf O Hf Hf Hf Hf O O O O O O Hf O O O O Hf O O O Ba O O O W O O O O O O W O W Ba W O Ba O O Ba O O", "tags": "011110111000001011111011111000010110111000100010011000110110111011010101211221211111222112112222112221111222212121111222221121121111112211222222111111111111111111111111", "positions_angstrom": [[4.499, 5.243, 7.999], [2.142, 2.58, 9.52], [4.366, 3.865, 12.044], [7.409, 5.326, 13.941], [6.474, 7.322, 12.521], [5.368, 9.921, 7.829], [5.258, 3.072, 13.052], [9.393, 0.133, 10.335], [10.229, 6.23, 10.444], [0.792, 3.009, 8.65], [7.914, 2.068, 6.376], [8.447, 5.785, 8.509], [2.76, 0.124, 5.635], [0.438, 2.083, 5.865], [8.656, 6.407, 9.986], [2.792, 8.955, 5.222], [1.471, 6.595, 12.446], [8.434, 8.061, 10.182], [0.017, 6.994, 11.847], [7.77, 5.631, 11.114], [3.788, 7.734, 12.07], [0.823, 3.657, 5.48], [5.35, 7.809, 11.484], [5.691, 0.975, 9.832], [0.468, 8.931, 15.522], [8.844, 2.237, 11.897], [2.316, 1.997, 11.023], [3.788, 9.513, 8.023], [1.086, 4.467, 7.931], [6.609, 2.054, 5.37], [2.963, 7.455, 6.053], [5.341, 6.9, 10.098], [4.731, 3.863, 5.745], [3.445, 8.0, 15.425], [4.457, 5.567, 9.617], [4.02, 1.155, 5.217], [2.957, 6.335, 11.857], [0.079, 8.623, 11.613], [5.481, 9.426, 11.36], [8.201, 5.135, 7.052], [9.337, 1.757, 5.622], [6.716, 5.608, 6.483], [0.898, 1.372, 11.497], [8.079, 3.522, 7.08], [2.84, 0.066, 7.254], [6.01, 0.874, 8.245], [4.894, 4.267, 10.522], [5.057, 2.26, 5.903], [9.622, 5.495, 6.282], [9.842, 1.646, 10.876], [8.181, 9.847, 14.077], [3.342, 8.028, 7.53], [1.396, 0.926, 5.175], [5.08, 5.308, 6.47], [4.592, 0.002, 10.549], [7.7, 6.209, 12.675], [7.493, 1.018, 7.566], [3.478, 0.854, 11.371], [3.818, 5.286, 12.736], [1.676, 6.366, 6.069], [2.973, 5.94, 10.27], [9.569, 8.201, 15.999], [10.048, 2.724, 9.629], [4.261, 6.503, 5.672], [3.583, 9.632, 9.607], [9.27, 6.77, 12.848], [0.707, 5.04, 6.419], [9.107, 9.256, 11.124], [0.707, 1.94, 7.447], [2.834, 3.193, 11.969], [5.08, 1.998, 7.516], [8.247, 9.506, 12.478], [9.102, 4.68, 23.286], [5.681, 10.197, 21.111], [1.046, 1.151, 16.243], [3.85, 2.093, 24.392], [7.35, 2.094, 24.394], [3.898, 9.967, 19.36], [5.599, 6.042, 24.766], [2.115, 8.893, 19.581], [2.003, 10.215, 21.137], [5.606, 4.97, 21.172], [5.492, 7.479, 20.532], [9.052, 8.921, 19.483], [0.346, 8.816, 23.01], [9.103, 3.237, 24.816], [3.85, 8.815, 23.007], [3.246, 7.357, 18.859], [2.229, 9.432, 17.428], [3.854, 6.094, 22.808], [3.927, 4.876, 19.211], [0.375, 10.486, 18.928], [7.344, 8.814, 23.008], [9.095, 9.928, 23.293], [7.348, 6.095, 22.808], [9.096, 0.794, 24.766], [2.082, 4.928, 21.099], [0.34, 6.401, 20.699], [5.598, 9.932, 23.296], [7.355, 3.565, 23.0], [2.099, 3.235, 24.809], [0.34, 1.206, 20.718], [2.154, 2.189, 20.909], [5.582, 3.626, 19.61], [7.495, 7.719, 18.983], [0.351, 6.096, 22.806], [5.603, 4.682, 23.285], [5.599, 0.797, 24.772], [0.347, 7.339, 24.396], [9.198, 10.202, 21.094], [3.849, 7.34, 24.396], [5.587, 10.236, 17.228], [9.094, 8.483, 24.82], [7.199, 5.018, 19.108], [9.061, 3.711, 19.413], [0.342, 7.927, 19.265], [7.297, 6.37, 20.616], [0.349, 2.092, 24.39], [2.098, 6.04, 24.762], [3.853, 3.564, 22.998], [2.098, 0.793, 24.763], [0.346, 0.845, 22.807], [7.41, 10.233, 19.203], [7.347, 1.101, 20.698], [7.345, 7.339, 24.397], [0.387, 5.181, 19.104], [2.166, 3.647, 19.441], [2.098, 9.927, 23.291], [5.751, 9.02, 19.126], [3.8, 6.296, 20.644], [9.04, 7.467, 20.95], [9.071, 2.237, 20.95], [7.315, 2.536, 19.155], [8.334, 8.431, 14.965], [3.856, 0.845, 22.809], [2.098, 8.482, 24.819], [3.9, 1.012, 20.683], [3.924, 2.398, 19.112], [7.346, 0.845, 22.81], [0.351, 3.565, 22.996], [5.596, 8.486, 24.825], [2.102, 4.679, 23.285], [9.099, 6.042, 24.764], [5.601, 3.239, 24.811], [6.582, 10.328, 14.405], [7.844, 2.789, 13.957], [0.627, 4.59, 15.17], [0.323, 2.636, 19.251], [9.388, 9.233, 17.298], [0.685, 10.178, 17.046], [1.791, 3.859, 17.363], [3.782, 0.586, 15.069], [5.598, 2.228, 21.043], [9.142, 0.464, 14.586], [9.365, 4.193, 17.315], [2.13, 7.484, 21.068], [0.461, 5.041, 16.843], [9.655, 6.678, 16.442], [5.445, 0.543, 15.686], [7.062, 5.969, 16.532], [3.606, 7.016, 16.875], [5.244, 7.706, 17.492], [2.187, 9.522, 13.583], [1.764, 6.464, 16.945], [9.074, 4.954, 21.058], [3.154, 3.373, 15.094], [4.306, 5.483, 16.312], [5.827, 2.233, 15.951]]}, "structure_after_r2SCAN": {"cell_angstrom": [10.5, 10.5, 30.0], "elements": "O O Si O O O O O O Si Si O Si Si Si O O O Si O O O Si O O O Si Si O O Si O O O Si O Si O O Si O O O O O Si O Si O Si Si O O Si Si Si O O O O O Si O O O O Si Si O O O O Hf O O Hf Hf O O Hf O O O Hf O O O O O O O O O Hf O O O Hf Hf O O Hf O Hf O O Hf O Hf O Hf O O O Hf O Hf Hf O O O O O Hf Hf O Hf Hf Hf Hf O O O O O O Hf O O O O Hf O O O Ba O O O W O O O O O O W O W Ba W O Ba O O Ba O O", "tags": "011110111000001011111011111000010110111000100010011000110110111011010101211221211111222112112222112221111222212121111222221121121111112211222222111111111111111111111111", "positions_angstrom": [[4.499, 5.243, 7.999], [2.162, 2.564, 9.466], [4.371, 3.896, 12.02], [7.252, 5.262, 13.74], [6.44, 7.355, 12.414], [5.368, 9.921, 7.829], [5.22, 3.025, 12.986], [9.433, 0.171, 10.262], [10.196, 6.263, 10.4], [0.792, 3.009, 8.65], [7.914, 2.068, 6.376], [8.447, 5.785, 8.509], [2.76, 0.124, 5.635], [0.438, 2.083, 5.865], [8.634, 6.46, 9.945], [2.792, 8.955, 5.222], [1.427, 6.582, 12.395], [8.399, 8.116, 10.134], [-0.027, 6.99, 11.82], [7.72, 5.66, 11.01], [3.745, 7.767, 11.978], [0.823, 3.657, 5.48], [5.297, 7.841, 11.407], [5.714, 0.999, 9.823], [-0.104, 8.717, 14.894], [8.959, 2.157, 12.026], [2.341, 2.028, 10.98], [3.788, 9.513, 8.023], [1.086, 4.467, 7.931], [6.609, 2.054, 5.37], [2.963, 7.455, 6.053], [5.305, 6.945, 10.019], [4.731, 3.863, 5.745], [2.899, 7.865, 14.846], [4.437, 5.588, 9.602], [4.02, 1.155, 5.217], [2.928, 6.359, 11.82], [0.034, 8.618, 11.549], [5.485, 9.451, 11.322], [8.201, 5.135, 7.052], [9.337, 1.757, 5.622], [6.716, 5.608, 6.483], [0.947, 1.353, 11.463], [8.079, 3.522, 7.08], [2.84, 0.066, 7.254], [6.01, 0.874, 8.245], [4.902, 4.303, 10.503], [5.057, 2.26, 5.903], [9.622, 5.495, 6.282], [9.877, 1.653, 10.89], [7.956, 9.855, 13.99], [3.342, 8.028, 7.53], [1.396, 0.926, 5.175], [5.08, 5.308, 6.47], [4.604, 0.042, 10.54], [7.622, 6.209, 12.561], [7.493, 1.018, 7.566], [3.508, 0.92, 11.338], [3.809, 5.321, 12.693], [1.676, 6.366, 6.069], [2.948, 5.945, 10.234], [9.098, 7.958, 15.515], [10.07, 2.756, 9.664], [4.261, 6.503, 5.672], [3.579, 9.677, 9.602], [9.193, 6.771, 12.786], [0.707, 5.04, 6.419], [9.1, 9.308, 11.055], [0.707, 1.94, 7.447], [2.801, 3.266, 11.894], [5.08, 1.998, 7.516], [8.311, 9.692, 12.42], [8.461, 4.608, 22.653], [5.031, 10.119, 20.474], [0.704, 1.106, 15.536], [3.21, 2.022, 23.758], [6.71, 2.022, 23.76], [3.255, 9.896, 18.698], [4.958, 5.971, 24.133], [1.468, 8.829, 18.897], [1.331, 10.151, 20.456], [4.98, 4.889, 20.544], [4.832, 7.405, 19.915], [8.397, 8.84, 18.877], [-0.294, 8.745, 22.377], [8.462, 3.166, 24.182], [3.209, 8.744, 22.374], [2.541, 7.246, 18.22], [1.37, 9.35, 16.785], [3.213, 6.022, 22.175], [3.304, 4.802, 18.607], [-0.419, 10.587, 18.165], [6.704, 8.743, 22.375], [8.454, 9.857, 22.66], [6.707, 6.024, 22.175], [8.455, 0.722, 24.133], [1.417, 4.877, 20.461], [-0.301, 6.352, 20.08], [4.957, 9.86, 22.663], [6.714, 3.494, 22.367], [1.458, 3.164, 24.176], [-0.302, 1.139, 20.093], [1.543, 2.113, 20.324], [4.959, 3.539, 18.986], [6.832, 7.64, 18.387], [-0.29, 6.025, 22.173], [4.962, 4.61, 22.652], [4.958, 0.726, 24.139], [-0.294, 7.267, 23.763], [8.575, 10.149, 20.472], [3.208, 7.268, 23.763], [5.058, 10.268, 16.67], [8.453, 8.412, 24.187], [6.584, 4.937, 18.507], [8.421, 3.636, 18.832], [-0.298, 7.905, 18.734], [6.651, 6.297, 20.014], [-0.292, 2.021, 23.757], [1.457, 5.968, 24.129], [3.212, 3.492, 22.365], [1.458, 0.722, 24.13], [-0.295, 0.774, 22.174], [6.784, 10.165, 18.592], [6.721, 1.033, 20.079], [6.704, 7.268, 23.764], [-0.338, 5.168, 18.436], [1.575, 3.552, 18.872], [1.457, 9.856, 22.658], [5.113, 8.967, 18.547], [3.152, 6.239, 20.03], [8.381, 7.398, 20.351], [8.429, 2.175, 20.348], [6.691, 2.451, 18.552], [7.792, 8.321, 14.588], [3.215, 0.774, 22.176], [1.457, 8.411, 24.186], [3.257, 0.925, 20.048], [3.288, 2.311, 18.483], [6.705, 0.774, 22.176], [-0.29, 3.494, 22.363], [4.955, 8.415, 24.192], [1.461, 4.608, 22.652], [8.458, 5.97, 24.131], [4.96, 3.168, 24.178], [6.508, 10.632, 14.084], [7.914, 2.873, 14.076], [-0.062, 4.342, 14.619], [-0.288, 2.63, 18.715], [8.834, 8.93, 16.798], [-0.097, 10.25, 16.308], [1.17, 3.731, 16.833], [3.547, 0.736, 14.451], [4.951, 2.144, 20.408], [8.919, 0.263, 14.905], [8.742, 3.936, 16.697], [1.518, 7.441, 20.438], [-0.182, 4.872, 16.289], [9.084, 6.434, 15.934], [5.142, 0.734, 15.24], [6.399, 5.982, 16.096], [2.988, 6.89, 16.303], [4.568, 7.702, 16.935], [1.873, 9.59, 13.326], [1.179, 6.276, 16.264], [8.442, 4.892, 20.453], [2.56, 3.279, 14.731], [3.78, 5.386, 15.795], [5.416, 2.373, 15.764]]}, "run_times": ["melt and quench of 2 cells with the learned potential PET-MAD, 64 runs (168 atoms): 2,217 to 6,016 s each on 4 vCPUs (AMD EPYC, Intel Xeon).", "r²SCAN relaxation, 128 runs (168 atoms): 144 to 1,282 s each on 16 vCPUs (AMD EPYC, Intel Xeon).", "HSE06 single point, 4 runs (168 atoms): 447 to 1,241 s each on 16 vCPUs (AMD EPYC, Intel Xeon)."]}